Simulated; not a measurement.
{"fragment": "CH3OH", "formula": "CH4O", "covered_by": "(MeCp)*, 3 in the cell, or 1.7 a nm²", "abbreviations": {"MeCp": "methylcyclopentadienyl, C6H7"}, "face": "Rh(211)", "about": "Part of a network of reactions for the thermal atomic layer deposition of Rh on itself. The slab was cut from the crystal at rev-vdW-DF2's lattice (a = 3.811 Å), and is 8.4 Å thick, with its lowest 50% of atoms held. It has (111) terraces three atoms wide, between (100) steps. In rev-vdW-DF2's tests of this slab with Cl, CO and an adatom, a finer k-mesh than the energies' moved an energy of adsorption by up to 0.02 eV (1.3%), a wider cell (where the site was the same) by 0.006 eV (0.4%), and more held layers by 0.03 eV (1.7%), where the percentages are of those energies' mean size. The clean slab has no moment in rev-vdW-DF2, but r²SCAN+rVV10 has a magnetic state that is 2 meV an atom lower, which isn't used.", "method": "Plane-wave PAW DFT in our DFT code. rev-vdW-DF2 made the structures and vibrations, from starts that learned potentials proposed, and r²SCAN+rVV10, optB88-vdW and RPBE are single points on those structures. optB88-vdW is close kin to rev-vdW-DF2, so their agreement shows little. RPBE has no dispersion, so it binds large fragments too weakly, to the slab and to each other. A star marks what is adsorbed. Energies are electronic, with no zero-point energy unless they say so. PET-MAD ran with D3 dispersion. The slab is Rh120, with its lowest 60 atoms held, in a cell of 1.78 nm² by 25 Å, with a dipole correction. Its k-mesh is 2×2 shifted for structures and 2×2 shifted for energies, which are extrapolated from a Gaussian smearing of 0.2 eV. Each energy had a search for lower electronic states. rev-vdW-DF2's also tested for a magnet, and the other methods have spin only where it found one. In a bond or a structure the slab's atoms are marked (s) and the layer's (l), and z is from the slab's highest atom under the layer alone. Atoms count as bonded within 1.22 times the sum of their covalent radii plus 0.1 Å, and hollows of different stacking aren't told apart. Wavenumbers are with the slab held still, so by the reduced mass the stretch of a bond to one of its atoms is too low, by up to about half where that atom is much the lighter. The layer is held still too, so the stretch of a heavy atom's bond to one of its light atoms can be several times too low. The layer's copies are spectators, and whatever the equation names is added to them. Every structure has that same count, which stay whole on the slab but are arranged anew, and its energy is taken against the layer alone, as its own search arranged it, which needn't be the lowest way. What is added can squeeze the spectators into the rest of a small cell, which can cost more than on a wide face at this coverage. Only a metal atom that is added, bare or in a complex, may bond to spectators, and not if one of its ligands is their like. Any other bond to one counts as another species, and so as another step. Whether such a layer would form, or last at a process's temperature, isn't tested here.", "the_layer_alone_in_rev-vdW-DF2": {"copies_by_their_bonds": {"C to 1 Rh (×5)": 3}}, "known_errors": ["Against 9 binding energies of H, O and small molecules on Ru, Rh and Ir, derived from measurements, the mean absolute error was 0.33 eV (29% of the mean size) in rev-vdW-DF2, 0.49 (43%) in r²SCAN+rVV10, 0.33 (29%) in optB88-vdW and 0.29 (25%) in RPBE. In rev-vdW-DF2, all of them were too strong. RPBE's error is mostly that of NH₃ and two alkanes, which it binds too weakly or not at all. In rev-vdW-DF2, 7 differences between them of over 0.2 eV (0.61 on average) were 25% off, and 100% had the right sign. So rev-vdW-DF2 missed our pass mark (0.2 eV and 25%, with differences under 50% off and 85% right in sign). Trends between faces are barely tested. No measured case had a halogen, a precursor or a large ligand, or was on Mo or a compound.", "That check is of clean faces. Among spectators only two values were checked, water's binding among O on Ru and CO's barrier to burning among O on Rh (with 0.44 of a layer, against the measured 0.5), and the mean absolute error was 0.18 eV (20% of the mean size) in rev-vdW-DF2, 0.33 (37%) in r²SCAN+rVV10, 0.18 (21%) in optB88-vdW and 0.27 (30%) in RPBE. These are too few for a pass.", "A lower arrangement may exist. A fragment that is no step's reactant has seldom had such a start.", "Of 161 random states and tops on covered faces, a search twice as long from another seed found one lower by over 0.1 eV for 29 (18%), by 1.12 eV at most, and only a higher one for 25. It found one for 1 of the 2 that had none.", "In 14 random cases with no spin in the narrower cells, VASP's r²SCAN+rVV10 gave the saddles' heights over their two ends within 0.008 eV of this program's on average (1.0% of their mean size), and 0.04 eV at worst."], "search": "The learned potential PET-MAD relaxed 66 starts, and then 32 changes to the lowest. Another learned potential relaxed the lowest again. DFT relaxed 4 of the proposed structures.", "reaction": "CH3OH(g) → CH3OH*", "its_energy_eV": {"covered": {"rev-vdW-DF2": -0.8, "r²SCAN+rVV10": -0.95, "optB88-vdW": -0.86, "RPBE": -0.12, "range": "0.83 eV, 122% of their mean size (0.15 eV without RPBE)", "signs": "agree"}, "clean": {"rev-vdW-DF2": -0.82, "r²SCAN+rVV10": -0.98, "optB88-vdW": -0.85, "RPBE": -0.2}}, "rise_from_the_clean_face_eV": {"rev-vdW-DF2": 0.02, "r²SCAN+rVV10": 0.04, "optB88-vdW": -0.01, "RPBE": 0.09, "range": "0.10 eV, of values near zero (0.05 eV without RPBE)", "signs": "too near zero to tell"}, "in_rev-vdW-DF2": {"bonded": "O to 1 Rh", "bonded_on_the_clean_face": "O to 1 Rh", "bonds_to_the_slab_Å": {"O5–Rh(s)": [2.31]}, "own_bonds_Å": {"C1–H2": 1.1, "C1–H3": 1.1, "C1–H4": 1.1, "C1–O5": 1.44, "O5–H6": 1.0}, "bader_charge_e": -0.01, "bader_charges_e": {"C1": 0.45, "H2": 0.01, "H3": 0.03, "H4": 0.03, "O5": -1.05, "H6": 0.54}, "work_function_eV": {"the_layer_alone": 4.05, "with_it": 3.91}, "wavenumbers_cm-1": "58 72 115 142 167 218 613 962 1050 1128 1307 1403 1426 1433 2899 2969 3034 3195", "to_the_nearest_spectators_Å": ["H4–H(l) 2.45", "H6–H(l) 2.71", "O5–H(l) 2.80"], "structure_Å": "C1 0.00 0.00 2.39; H2 0.79 0.39 3.05; H3 -0.79 -0.46 2.99; H4 0.41 -0.75 1.69; O5 -0.61 1.09 1.66; H6 0.05 1.43 1.00; Rh(s) -2.09 0.56 -0.03; H(l) 2.06 -2.56 1.79; H(l) 0.47 4.03 1.63; H(l) -1.79 3.46 2.57"}, "notes": ["Some of the clean face's values are from a cell of another width."], "run_times": ["a search for a fragment's layers with the learned potential PET-MAD (250 atoms): 10,582 s on 16 vCPUs (AMD EPYC).", "anneals by molecular dynamics, and relaxations with a learned potential, and not DFT (159 atoms): 96 s on one shared H100.", "relaxations with a learned potential, and not DFT, 2 runs (159 to 165 atoms): 2 s each on one shared H100.", "rev-vdW-DF2 relaxation of a slab in our DFT code, 8 runs (159 to 165 atoms): 309 to 1,196 s each on 16 vCPUs (AMD EPYC, Intel Xeon).", "rev-vdW-DF2 single point on a slab in our DFT code, with a search for lower electronic states, 4 runs (159 to 165 atoms): 113 to 1,054 s each on 16 vCPUs (AMD EPYC, Intel Xeon).", "a search for a fragment's poses with the learned potential PET-MAD (126 atoms): 472 s on 16 vCPUs (AMD EPYC).", "a search for a fragment's poses among spectators with the learned potential PET-MAD (165 atoms): 917 s on 16 vCPUs (Intel Xeon).", "r²SCAN+rVV10 single point on a slab in our DFT code, with a search for lower electronic states, 2 runs (159 to 165 atoms): 660 to 950 s each on 16 vCPUs (Intel Xeon).", "optB88-vdW single point on a slab in our DFT code, with a search for lower electronic states, 2 runs (159 to 165 atoms): 123 to 159 s each on 16 vCPUs (AMD EPYC, Intel Xeon).", "RPBE single point on a slab in our DFT code, with a search for lower electronic states, 2 runs (159 to 165 atoms): 156 to 207 s each on 16 vCPUs (Intel Xeon).", "rev-vdW-DF2 force constants of an adsorbate by finite differences in our DFT code (165 atoms): 1,678 s on 16 vCPUs (AMD EPYC)."]}